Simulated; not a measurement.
{"formula": "HfB12", "space_group": "Fm-3m", "property": "dilute substitutional solute", "of": {"solute": "O", "on_the_site_of": "B"}, "method": {"name": "r²SCAN supercell, relaxed in a fixed cell and corrected for its strain", "program": "dft", "known_error": "In pure non-magnetic metals, plain r²SCAN missed 22 measured heats of solution by 0.13 eV on average and up to 0.5, 32 changes of volume by 0.6 Å³ and up to 3.8, with transition metals' the worst, and 18 bindings with a vacancy by 0.07 eV and up to 0.2, and all three heats at saturation were 0.3 to 0.7 eV too high; no compound was checked."}, "notes": ["One atom of O took the place of one of B in a supercell of 104 atoms that repeats every 10.4 Å, and the atoms were relaxed in the fixed cell.", "The values leave out spin–orbit coupling."], "structure": {"cell": {"a": 7.373}, "sites": [["Hf", "4a", 0, 0, 0], ["B", "48i", 0.5, 0.1698, 0.1698]], "relaxed_in": "r²SCAN", "starting_structure": "a calculated one from the Materials Project"}, "values": {"heat_of_solution_from_its_element_eV": null, "heat_of_solution_at_saturation_eV": null, "change_of_volume_Å3_per_solute_atom": null, "strongest_binding_with_a_neighbouring_vacancy_eV": null}, "ground_state": {"method": "r²SCAN", "program": "dft", "energy_above_hull_meV_per_atom": 52, "magnetic_order": "none"}, "notes_on_the_results": {"notes": ["With the O on B, a check fails. It seems to shift the Fermi level of so small a supercell, which can make its energy far too high. With a lone vacancy of B, a check fails. It seems to shift the Fermi level of so small a supercell, which can make its energy far too high. So the numbers below are only as calculated, and none counts as a value.", "Its heat of solution on B is −1.02 eV, counted from O₂ molecules, so dissolving it gives off heat. By these energies the host lies above a mixture of other phases, and so can't grow in equilibrium. The conditions that those would set stand in for its growth, with a chemical potential, counted from the element at 0 K, of 0.00 eV for B. At saturation the heat on B is 4.25 eV, with chemical potentials, counted from the elements at 0 K, of −5.27 eV for O and 0.00 eV for B, in equilibrium with elemental B and solid B₆O from the Materials Project. The higher the heat at saturation, the less dissolves there. The other elements' sites weren't calculated, and may be cheaper. The host lies 52 meV per atom above its competing phases of other formulas, and is taken as level with them for the chemical potentials, which is a convention: setting them by the host and some of those phases could move a heat by many times that much.", "Relaxing moves the nearest atoms: 5 B by between 0.18 Å inwards and 0.33 Å outwards. The O ends 0.89 Å off the site, and as nearest neighbours has 3 B at 1.47 to 1.58 Å. By the cell's stress and the host's bulk modulus, each atom of O would swell the crystal by 1.3 Å³, or 17% of a mean atom's volume. Relaxed again without the solute, the supercell stays 0.13 eV above the undistorted crystal, so the solute is set against the undistorted one, with only 0.05 eV taken off for that. This state has no moments, and no run started with one on the solute.", "Its binding energy with a vacancy of B at 1.77 Å is −0.35 eV, so they repel. There the O, which is on B, moves 0.43 Å away from the empty site. With other neighbours it is −0.46 eV for B at 1.67 Å. Each is counted from the solute and the vacancy in cells of their own, with every cell corrected for its strain. Each cell is also set against the host as that relaxes once the cell's defects are undone. Against the undistorted host, the binding of −0.35 eV would be −0.30 eV.", "No site between the atoms was calculated. Each cell was relaxed again after the O, or a lone vacancy's neighbour, had been pushed 0.3 Å off its place, so that no symmetry could hold it. That lowered the cell's energy by 2.54 eV for the lone O on B, 0.07 eV for the pair with a vacancy of B at 1.67 Å and 1.41 eV for the lone vacancy of B, and the results above are for those forms. A lower form may still have been missed. Zero-point motion and the entropy of vibrations are left out."]}, "run_times": {"this_property": ["Choice of a supercell: 3 s on 16 vCPUs (AMD EPYC).", "r²SCAN single point (13 atoms, 12×12×12 k-mesh): 10 s on 4 vCPUs (AMD EPYC).", "r²SCAN single point, 2 runs (13 atoms, 12×12×12 k-mesh): 10 to 11 s each on 4 vCPUs (AMD EPYC).", "r²SCAN single point, 14 runs (6×6×6 k-mesh): from 1.9 min (103 atoms) to 5.5 min (104 atoms) on 16 vCPUs (AMD EPYC), summing to 50 min.", "r²SCAN relaxation in a fixed cell, 15 runs (3×3×3 k-mesh): from 48 s (104 atoms, 6 steps) to 4.4 min (104 atoms, 22 steps) on 16 vCPUs (AMD EPYC), summing to 25 min.", "Together these used 20 vCPU-hours.", "Its runs, timed or not, include those on the perfect crystal, but not any shared ones behind its elements' energies and its competing phases."]}}